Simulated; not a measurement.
{"formula": "TiNb4V", "space_group": "P-1", "property": "orbital make-up of the electronic states", "method": {"name": "r²SCAN, with Löwdin's projections of the states", "program": "our DFT code", "known_error": "In our tests on 61 crystals, our DFT code and VASP agreed within 0.05 eV on a centre and 1 point on a share nine times in ten, but another choice of orbitals often changes a share by 10 to 60% of itself, and typically moves a centre by 0.1 eV, or by 0.3 for an early metal's d and 0.7 for a metal's p."}, "notes": ["Our DFT code projects the states on free atoms' orbitals, made orthogonal by Löwdin's method, and our own script averages over energy, so counts and shares are approximate.", "A shell's centre is the mean energy of the middle 80% of its filled states, over all its element's atoms, and its marks are the means around their 10% and 90% points. Its count includes its share of the bonds, so a formally empty shell has one too.", "Energies are from the Fermi level, and states are counted down to −17 eV. A shell may have gaps between its marks, so its centre is a mean and needn't be a level. Weight in a distant band can pull a mark far out, and the centre too.", "Densities of states are of both spins, and are converged to about 5%, except beside narrow peaks and in dips. Those at the Fermi level are averaged over about 0.1 eV, so beside a steep edge they take in its tail.", "The rest of the states lies in shells that aren't named, such as most elements' outer s, or in no orbital, as between the atoms. Most metals' empty p shells aren't projected on, so their neighbours' counts and shares take in part of that weight.", "The remaining notes are on the crystal's structure and ground state.", "r²SCAN can give a metal moments that are too large, or that the real one lacks, and can choose the wrong order."], "values": {"filled_shells": {"Ti 3d": {"electrons_per_atom": 2.8, "centre_eV": -1.27, "lower_mark_eV": -2.9, "upper_mark_eV": -0.2}, "Nb 4d": {"electrons_per_atom": 4.3, "centre_eV": -1.75, "lower_mark_eV": -3.3, "upper_mark_eV": -0.4}, "V 3d": {"electrons_per_atom": 3.8, "centre_eV": -1.46, "lower_mark_eV": -2.9, "upper_mark_eV": -0.3}}, "states_at_the_fermi_level_per_eV_per_atom": 1.32, "mean_states_per_eV_per_atom_in_ranges_from_the_fermi_level": {"−1.5 to 0 eV": 1.43, "−0.3 to 0 eV": 1.4, "0 to 0.3 eV": 1.26, "0 to 1.5 eV": 0.8}, "shares_at_the_fermi_level_percent": {"Nb 4d": 56, "Ti 3d": 16, "V 3d": 15, "the rest": 14}, "states_at_the_fermi_level_per_eV_per_atom_of_its_element": {"Ti 3d": 1.23, "Nb 4d": 1.1, "V 3d": 1.19}}, "structure": {"cell": {"a": 3.283, "b": 5.34, "c": 6.603, "alpha": 69.31, "beta": 88.39, "gamma": 73.93}, "sites": [["Ti", "1a", 0, 0, 0], ["Nb", "2i", 0.3359, 0.3345, 0.1707], ["Nb", "2i", 0.3376, 0.3313, 0.6593], ["V", "1b", 0, 0, 0.5]], "relaxed_in": "r²SCAN", "starting_structure": "a calculated one from the Alexandria database"}, "ground_state": {"method": "r²SCAN", "program": "our DFT code", "energy_above_hull_meV_per_atom": 69, "magnetic_order": "antiferromagnetic"}, "notes_on_the_results": {"notes": ["Within 1.5 eV of the Fermi level the density of states, per eV and atom and averaged over about 0.1 eV, is highest (1.60) at −1.20 eV. It stays above half of that from −1.88 to +0.68 eV, which reaches beyond those 1.5 eV. Within 1.5 eV of the Fermi level it is lowest (0.47) at +1.15 eV."]}, "run_times": {"this_property": ["Our DFT code, r²SCAN single point with density of states (12 atoms, 288 k-points, 1,694-point k-mesh for the density of states, spin-polarised): 2.9 min on 16 vCPUs (AMD EPYC)."]}}